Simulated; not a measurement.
{"formula": "Be(H2PO2)2", "space_group": "P4_12_12", "property": "piezoelectric response", "method": {"name": "r²SCAN+rVV10, from the Berry phases and stresses of strained cells, the Born charges and the vibrations at Γ, at 0 K, with the response to a field in r²SCAN", "program": "dft", "known_error": "In our tests of r²SCAN on three crystals like wurtzite, d₃₃ was 2 to 20% from the measured one, and a soft crystal's coefficients, or those whose electrons' and atoms' parts largely cancel, can be much further off."}, "notes": ["The H nuclei's zero-point motion is left out, and can change the response greatly where a hydrogen bond is short or a group of atoms turns easily.", "The coefficients are the independent ones of one domain, in Voigt's notation, with x along a and y in the plane of a and b. e is for a held strain, and d for a free crystal. Both change sign in the inverted crystal.", "The remaining notes are on the crystal's structure and ground state.", "The gap in r²SCAN+rVV10 is typically 20 to 30% too narrow, by our tests."], "caution": "Some of these results are doubtful; see the notes after them.", "values": {"largest_longitudinal_e_C_per_m2": 0.0, "largest_longitudinal_d_pC_per_N": 0.0, "largest_shear_d_pC_per_N": 1.8, "size_of_hydrostatic_d_pC_per_N": 0.0, "largest_longitudinal_g_mV_m_per_N": 0.0, "largest_thickness_coupling_k2_percent": 0.0, "largest_shear_thickness_coupling_k2_percent": 0.0, "largest_clamped_film_e31f_C_per_m2": 0.03, "largest_harvesting_figure_GPa": 0.02, "e_C_per_m2": {"e14": 0.03}, "d_pC_per_N": {"d14": 1.8}, "elastic_constants_GPa": {"C11": 38.5, "C12": 25.5, "C13": 17.5, "C33": 24.8, "C44": 14.5, "C66": 9.2}}, "structure": {"cell": {"a": 4.998, "c": 19.024}, "sites": [["Be", "4a", 0.01, 0.01, 0], ["H", "8b", 0.0075, 0.1623, 0.1851], ["H", "8b", 0.018, 0.4378, 0.3543], ["P", "8b", 0.0036, 0.4411, 0.1752], ["O", "8b", 0.0565, 0.2197, 0.9362], ["O", "8b", 0.0617, 0.7113, 0.9715]], "relaxed_in": "r²SCAN+rVV10", "starting_structure": "a measured one from the Crystallography Open Database"}, "ground_state": {"method": "r²SCAN+rVV10", "program": "dft", "energy_above_hull_meV_per_atom": 32, "magnetic_order": "none"}, "notes_on_the_results": {"notes": ["Its symmetry allows a shear response alone, and no longitudinal one. Of e₁₄, 0.00 comes from the electrons with the atoms held, and +0.03 from the atoms' shifts.", "A plate's most nearly longitudinal thickness vibration has a coupling k² of under 0.1%, however the plate is cut. A shear thickness vibration's k² is under 0.1% in any cut.", "In a film that its substrate holds in the plane, the transverse coefficient e₃₁,f, which is the charge on its faces for a stretch in the plane, is up to 0.03 C/m² in size, with the film's normal along (x, y, z) = (0.39, 0.92, 0.05). The harvesting figure e₃₁,f²/ε is under 0.1 GPa.", "The largest shear coefficient of any cut is 1.8 pC/N in size, with the field along any direction normal to c, and the shear in the plane normal to the field. The crystal isn't polar, so an equal pressure on all sides gives no polarisation.", "No total e here reaches 0.1 C/m², and two programs' values can differ by 0.02 C/m², so e and the figures that follow from it are rough.", "The lowest vibration at Γ, at 34 cm⁻¹, is too near zero to tell whether the crystal would distort.", "The remaining notes are on the crystal's structure and ground state.", "Its volume ends 6% smaller than in the measured structure from which it began. The calculation leaves out thermal and zero-point expansion."]}, "run_times": {"this_property": ["r²SCAN+rVV10 finite-difference Γ-point phonons with their ground state (44 atoms, 32 k-points): 3.8 min on 16 vCPUs (AMD EPYC).", "r²SCAN DFPT permittivity and Born charges with their ground state (44 atoms, 32 k-points, further k-points of its own for the field's response): 13 s on 16 vCPUs (AMD EPYC).", "r²SCAN+rVV10 single point with Berry-phase polarisation, 5 runs (44 atoms, 50 k-points): 9 to 13 s each on 16 vCPUs (AMD EPYC), summing to 56 s.", "Together these used 79 vCPU-minutes."]}}